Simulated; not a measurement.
{"formula": "C13H10Br2FNO", "space_group": "P-1", "property": "spin–orbit splittings at the band edges", "method": {"name": "r²SCAN with spin–orbit coupling", "program": "dft", "known_error": "In our tests on 11 semiconductors with no atom heavier than tellurium, r²SCAN's split-off energies were typically 5% under the measured ones (in Carrier and Wei, arXiv:cond-mat/0403409), while its gaps are usually too narrow, and its spin splittings have had only one test against measurement (Sakano et al., arXiv:1205.3005)."}, "notes": ["The bands, and so the gap, were made self-consistent with spin–orbit coupling, with no atom moved.", "The crystal has an inversion, which with time reversal keeps every level twofold, so no band's spins are split.", "Coordinates of k are in the reciprocal axes of the conventional cell.", "The remaining notes are on the crystal's structure and ground state.", "In a crystal of molecules, the gap in r²SCAN+rVV10 was typically 35 to 45% narrower than by G₀W₀ in our tests."], "structure": {"cell": {"a": 7.81, "b": 8.186, "c": 11.647, "alpha": 84.84, "beta": 84.41, "gamma": 62.5}, "sites": [["C", "2i", 0.0131, 0.2121, 0.1118], ["C", "2i", 0.0654, 0.8642, 0.1908], ["C", "2i", 0.1008, 0.3549, 0.3671], ["C", "2i", 0.12, 0.9955, 0.8238], ["C", "2i", 0.1067, 0.1967, 0.4245], ["C", "2i", 0.1021, 0.6753, 0.2323], ["C", "2i", 0.1464, 0.8202, 0.8623], ["C", "2i", 0.1951, 0.0685, 0.1263], ["C", "2i", 0.2111, 0.4348, 0.4016], ["C", "2i", 0.2114, 0.602, 0.3421], ["C", "2i", 0.223, 0.1215, 0.5169], ["C", "2i", 0.3247, 0.3557, 0.4965], ["C", "2i", 0.3313, 0.1983, 0.5551], ["H", "2i", -0.0032, 0.3465, 0.0804], ["H", "2i", 0.0343, 0.3322, 0.762], ["H", "2i", 0.0074, 0.4156, 0.296], ["H", "2i", 0.0214, 0.1334, 0.4003], ["H", "2i", 0.2406, 0.027, 0.8062], ["H", "2i", 0.2904, 0.7082, 0.8728], ["H", "2i", 0.3281, 0.079, 0.1065], ["H", "2i", 0.3583, 0.8001, 0.1731], ["H", "2i", 0.4096, 0.417, 0.524], ["H", "2i", 0.4184, 0.1366, 0.6288], ["O", "2i", 0.2953, 0.6803, 0.3764], ["N", "2i", 0.2156, 0.9022, 0.1658], ["Br", "2i", 0.2591, 0.501, 0.1094], ["Br", "2i", 0.3315, 0.3053, 0.8641], ["F", "2i", 0.2304, 0.9673, 0.5724]], "relaxed_in": "r²SCAN+rVV10", "starting_structure": "a measured one from the Crystallography Open Database"}, "values": {"r²SCAN_gap_without_the_coupling_eV": 2.42, "r²SCAN_gap_with_the_coupling_eV": 2.36, "valence_top_at": "near k = (0.42, 0.33, −0.42)", "conduction_bottom_at": "zone-boundary point k = (0.5, 0, 0)", "valence_spin_splitting_meV": 0, "valence_spin_splitting_coefficient_α_eV_Å": 0, "conduction_spin_splitting_meV": 0, "conduction_spin_splitting_coefficient_α_eV_Å": 0}, "ground_state": {"method": "r²SCAN+rVV10", "program": "dft", "energy_above_hull_meV_per_atom": 250, "magnetic_order": "none"}, "notes_on_the_results": {"notes": ["Without the coupling, the valence edge at the zone-boundary point k = (0.5, 0.5, 0.5) has three levels within 164 meV. With it, the second pair of levels there lies 84 meV lower than the first, and the third 188 meV lower. The closest fit to one threefold level has a split-off energy of 93 meV. That doesn't count as a value, since without the coupling another level lies only 30 meV beyond them, and may be among those pairs.", "Without the coupling, the conduction edge isn't a threefold level that lies clear of the other bands, so it gets no split-off energy."]}, "run_times": {"this_property": ["r²SCAN single point, 2 runs (56 atoms): 13 s (18 k-points) and 42 s (75 k-points) on 16 vCPUs (Intel Xeon).", "r²SCAN single point with band energies, 2 runs (56 atoms, 18 k-points): 21 s (bands at 37 k-points) and 37 s (bands at 66 k-points) on 16 vCPUs (Intel Xeon).", "r²SCAN+SOC single point with band energies (56 atoms, 18 k-points, with a search for the band edges over many further k-points): 42 s on 16 vCPUs (Intel Xeon).", "Together these used 41 vCPU-minutes."]}}